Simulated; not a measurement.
{"formula": "Hf6RuSb2", "space_group": "P-62m", "property": "relaxed structure and formation energy", "method": {"name": "r²SCAN", "program": "dft", "known_error": "On compounds other than oxides and halides in our tests, it missed measured formation enthalpies by 0.06 eV per atom and volumes by 1.6% on average. Its competing phases and elements may have used any of our builds. Put on one zero, their energies agreed within 0.13 meV per atom in nine of ten, but about one magnetic run in fifty ended in another state."}, "notes": ["A learned potential took the relaxation's first steps, and DFT finished it. No distortion of lower symmetry was looked for, except any that an order of spins or orbitals brings, so the crystal may be unstable against one.", "The values with spin–orbit coupling rest on a further run, with no atom moved. All the others leave it out.", "The hull is built from a list of measured and predicted phases of these elements, in the same method. Most of those were relaxed by a learned potential and then loosely by DFT, which in a few left the potential's cell as it was.", "In our tests the cohesive energies of 22 transition metals missed by 0.4 eV per atom on average, and a compound carries its elements' errors in proportion.", "The states at the Fermi level are averaged over about 0.1 eV.", "A label such as Hf1 counts that element's sites, in the structure's order.", "The formation energy is relative to hcp Hf, hcp Ru and rhombohedral Sb.", "Our list of phases has no other structure of this formula, so none was compared."], "structure": {"cell": {"a": 7.797, "c": 3.585}, "sites": [["Hf", "3f", 0.3993, 0, 0], ["Hf", "3g", 0.7515, 0, 0.5], ["Ru", "1a", 0, 0, 0], ["Sb", "2d", "1/3", "2/3", 0.5]], "relaxed_in": "r²SCAN", "before_relaxation": {"source": "a calculated one, made by putting other elements into a structure from the Materials Project or the Crystallography Open Database and relaxing it with the learned potential PET-OMat", "space_group": "P-62m", "cell": {"a": 7.818, "c": 3.619}, "sites": [["Hf", "3f", 0.4, 0, 0], ["Hf", "3g", 0.7529, 0, 0.5], ["Ru", "1a", 0, 0, 0], ["Sb", "2d", "1/3", "2/3", 0.5]]}}, "values": {"formation_energy_eV_per_atom": -0.547, "energy_above_hull_meV_per_atom": 15, "cohesive_energy_eV_per_atom": 6.05, "band_gap_eV": 0.0, "states_at_fermi_level_per_eV_per_atom": 0.64, "unenhanced_sommerfeld_coefficient_mJ_per_K2_per_mol_of_atoms": 1.5, "density_g_per_cm3": 12.45, "volume_Å3_per_atom": 20.98, "magnetic_order": "none", "formation_energy_with_spin_orbit_eV_per_atom": -0.551, "band_gap_with_spin_orbit_eV": 0.0, "states_at_fermi_level_with_spin_orbit_per_eV_per_atom": 0.64, "dimensions_of_bonding": 3, "is_polar": false, "nearest_neighbours_Å": {"Hf–Ru": 2.64, "Hf–Sb": 2.98}, "neighbours": {"Hf1": "4 Sb at 2.98 Å, 1 Ru at 3.11 Å and 8 Hf (4 at 3.26, 2 at 3.28 and 2 at 3.59 Å)", "Hf2": "2 Ru at 2.64 Å (86° apart), 2 Sb at 2.99 Å and 10 Hf at 3.26 to 3.59 Å", "Ru": "9 Hf (6 at 2.64 and 3 at 3.11 Å)", "Sb": "9 Hf (6 at 2.98 and 3 at 2.99 Å)"}, "shortest_distances_of_other_pairs_Å": {"Ru–Ru": 3.59, "Sb–Sb": 3.59}, "lowest_mixture_of_other_formulas": [{"formula": "Hf3Sb", "space_group": "I-4", "share_of_atoms": 0.444, "formation_energy_eV_per_atom": -0.439, "structure_is_from": "the Materials Project"}, {"formula": "Hf2Sb", "space_group": "Pnnm", "share_of_atoms": 0.333, "formation_energy_eV_per_atom": -0.524, "structure_is_by_analogy": true}, {"formula": "HfRu", "space_group": "Pm-3m", "share_of_atoms": 0.222, "formation_energy_eV_per_atom": -0.864, "structure_is_from": "the Materials Project"}], "energy_above_that_mixture_meV_per_atom": 15}, "notes_on_the_results": {"notes": ["The relaxed crystal is itself among the listed phases, one built by analogy with a form of Hf₆FeSb₂.", "No lower state came from starting with parallel spins."]}, "run_times": {"relaxation_and_ground_state": ["r²SCAN single point, 5 runs (9 atoms): from 9 s (250 k-points, light settings) to 1.9 min (250 k-points, spin-polarised, light settings) on 4 vCPUs, summing to 4.0 min.", "r²SCAN relaxation (9 atoms, 275 k-points, 5 steps): 15 s on 16 vCPUs (AMD EPYC).", "r²SCAN single point with band energies (9 atoms, 275 k-points, bands at 132 k-points): 36 s on 4 vCPUs (Intel Xeon 6975P-C).", "r²SCAN single point with density of states (9 atoms, 128 k-points, 1,024-point k-mesh for the density of states): 19 s on 4 vCPUs (Intel Xeon 6975P-C).", "r²SCAN+SOC single point with density of states (9 atoms, 128 k-points, 1,024-point k-mesh for the density of states): 58 s on 16 vCPUs (AMD EPYC).", "Together these used 39 vCPU-minutes."]}}